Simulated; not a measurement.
{"formula": "InTe", "space_group": "P6_3/mmc", "property": "band gap", "method": {"name": "HSE06, without phonons or spin–orbit coupling, but for the values that name the coupling", "program": "dft", "known_error": "In our tests on 150 semiconductors to which it gave 1 to 4 eV, HSE06 missed the measured gap by 0.3 eV on average, and was up to about 1 eV too narrow in ionic ones."}, "notes": ["The change that spin–orbit coupling makes to the gap is from HSE06 made self-consistent with it.", "In our tests on 16 gaps under 4 eV, HSE06 with the coupling was 0.2 eV narrower than measured on average, and it can be 1 eV narrower in an ionic crystal."], "values": {"band_gap_eV": 1.01, "gap_type": "indirect", "valence_top_at": "Γ", "conduction_bottom_at": "M", "least_direct_gap_eV": 1.09, "least_direct_gap_at": "Γ", "band_gap_with_spin_orbit_eV": 0.89, "least_direct_gap_with_spin_orbit_eV": 0.97}, "measured": ["Measured on InTe (P63/mmc): band gap 1.8 eV (film, 2 layers, scanning tunnelling spectroscopy).", "Measured on InTe (P63/mmc): band gap 2.1 eV (film, 1 layer, scanning tunnelling spectroscopy)."], "structure": {"cell": {"a": 4.307, "c": 17.887}, "sites": [["In", "4f", "1/3", "2/3", 0.1723], ["Te", "4f", "1/3", "2/3", 0.595]], "relaxed_in": "r²SCAN+rVV10", "starting_structure": "a calculated one from the Alexandria database"}, "ground_state": {"method": "r²SCAN+rVV10", "program": "dft", "energy_above_hull_meV_per_atom": 0, "band_gap_eV": 0.67, "band_gap_with_spin_orbit_eV": 0.56, "magnetic_order": "none"}, "run_times": {"this_property": ["HSE06 single point with band energies (8 atoms, 98 k-points, bands at 2 k-points): 36 s on 16 vCPUs (AMD EPYC).", "HSE06 single point (8 atoms, 16 k-points): 9 s on 16 vCPUs (AMD EPYC).", "HSE06+SOC single point (8 atoms, 16 k-points): 49 s on 16 vCPUs (AMD EPYC).", "Together these used 25 vCPU-minutes."]}}